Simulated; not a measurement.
{"formula": "BaCo2(PO4)2", "space_group": "R-3", "property": "refractive index and optical absorption", "method": {"name": "r²SCAN+U by independent particles, moved to HSE06's gap, without excitons, local fields, phonons or spin–orbit coupling", "program": "dft", "known_error": "We have no test on magnets, and in our tests on 54 other crystals with direct gaps over 1.2 eV, it missed the refractive index measured below the gap by 3% on average."}, "notes": ["In a magnet one shift for all transitions is crude, and those within an ion's own shell, which colour many such crystals, are missing.", "The onsets share the error of HSE06's gap. In our tests on 44 magnetic insulators of 3d metals, HSE06 missed the measured gap, mostly an edge of absorption, by 0.7 eV on average, and was usually too wide.", "Coordinates of k are in the reciprocal axes of the conventional cell.", "The remaining notes are on the crystal's structure and ground state.", "In our tests on oxides, the gap in r²SCAN with a U missed measured ones by 0.5 eV on average, and was about as often too wide as too narrow.", "r²SCAN+U can choose the wrong magnetic order, or give one to a crystal that really has none."], "caution": "The crystal's structure or ground state is in some doubt; see the notes after the results.", "values": {"refractive_index_at_long_wavelengths": 1.75, "electronic_permittivity": 3.06, "refractive_index_at_589_nm": 1.77, "refractive_index_at_589_nm_by_polarisation": {"across c": 1.77, "along c": 1.76}, "birefringence_at_long_wavelengths": 0.01, "birefringence_at_589_nm": 0.01, "abbe_number": 54, "onset_of_direct_absorption_at_1_per_μm_eV": 4.29, "onset_above_band_gap_eV": 0.34, "onset_of_direct_absorption_at_10_per_μm_eV": 5.68, "direct_absorption_at_589_nm_per_μm": 0, "efficiency_of_an_ideal_solar_cell_0.5_μm_thick_by_direct_absorption_percent": 0.0}, "structure": {"cell": {"a": 4.86, "c": 23.265}, "sites": [["Ba", "3a", 0, 0, 0], ["Co", "6c", 0, 0, 0.1703], ["P", "6c", 0, 0, 0.4256], ["O", "6c", 0, 0, 0.3605], ["O", "18f", 0.0116, 0.309, 0.5526]], "relaxed_in": "r²SCAN+U (U = 2.3 eV on Co)", "starting_structure": "a measured one from the Crystallography Open Database"}, "ground_state": {"method": "r²SCAN+U", "program": "dft", "energy_above_hull_meV_per_atom": 0, "magnetic_order": "ferromagnetic", "kind_of_order_is_decided_in_this_method": false}, "notes_on_the_results": {"notes": ["Every transition is moved up by 1.14 eV, which makes the least direct gap 4.29 eV, as in HSE06. The band gap in HSE06 is 3.95 eV, and without phonons nothing is absorbed between the two.", "The transition across r²SCAN+U's least direct gap, at a point near k = (0.29, 0.29, 0), is weak: its Kane energy 2|p|²/m is 0.02 eV, as a mean over polarisations (0.03 across c and 0.00 along c). No transition at that point up to 3.0 eV higher has a mean Kane energy of 1 eV.", "The polarisations' onsets lie close together: their spread, from where one reaches 1 per μm to where all do, is 0.03 eV.", "Up to 11 eV, the mean ε₂, smoothed, has a peak of 0.81 at 5.8 eV.", "The remaining notes are on the crystal's structure and ground state.", "The magnetic order is undecided, since the lowest states are too close to rank with confidence."]}, "run_times": {"this_property": ["HSE06 single point with band energies, 2 runs (13 atoms, 49 k-points, bands at 2 k-points, spin-polarised): 63 s to 1.9 min each on 16 vCPUs (AMD EPYC).", "PBEsol+U single point, 4 runs (13 atoms, 25 k-points, spin-polarised): 4 to 67 s each on 4 vCPUs (AMD EPYC), summing to 2.2 min.", "PBEsol+U search for the lowest filling of the orbitals (13 atoms, 25 k-points, spin-polarised, light settings): 1.9 min on 4 vCPUs (Intel Xeon).", "r²SCAN+U single point with independent-particle optics, 2 runs (13 atoms, 256 k-points, spin-polarised): 20 s (1 k-point for the optics, 36 empty bands) and 6.5 min (52 empty bands) on 16 vCPUs.", "Together these used 2.9 vCPU-hours."]}}